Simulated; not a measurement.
{"formula": "SrWON2", "space_group": "P1", "property": "point defect", "of": {"defect": "C on N's site", "site": ["N", "1a", 0.9972, 0.029, 0.4967]}, "method": {"name": "r²SCAN supercell at one k-point, searched from several starting structures in PBEsol, corrected for its size, and set against HSE06's band edges", "program": "VASP 6.6.1, with our DFT code for the band edges and the permittivity, our DFT code for the search for higher spins, and pydefect 0.10.1 for the correction", "known_error": "Twenty-four acceptors' levels were 0.26 eV from measured ones on average, and mostly too deep; formation energies were 0.5 eV off for Schottky and Frenkel pairs, nearly all in halides, and a like calculation of neutral oxygen vacancies was 0.8 eV off."}, "caution": "Some of these results are doubtful; see the notes after them.", "values": {"host_band_gap_eV": 1.41, "stable_charges": [1, 0, -1], "transition_levels": [{"charges": "+1/0", "above_valence_band_eV": null, "below_conduction_band_eV": null}, {"charges": "0/-1", "above_valence_band_eV": 0.7, "below_conduction_band_eV": 0.71}], "formation_energy_with_fermi_level_at_valence_band_top_eV": {"+1": 2.79, "0": 3.19, "-1": 3.89}, "formation_energy_with_fermi_level_in_mid_gap_eV": 3.19, "growth_for_these_energies": {"chemical_potentials_from_elements_at_0_K_eV": {"C": -0.44, "N": -0.53}, "in_equilibrium_with": ["solid W₂N₃ from the Materials Project", "solid Sr₃W₂N₆ (structure by analogy)", "solid Sr₂W₂O₃N₃ from our own calculations", "solid SrCN₂ from the Materials Project"]}, "unpaired_electrons": {"+1": 2, "0": 1, "-1": 0}, "capture_of_a_carrier": {"charge_before": 0, "captures": "electron", "zero_phonon_line_eV": 0.71, "relaxation_energy_eV": 0.47, "mean_phonon_energy_meV": 57, "huang_rhys_factor": 8.3, "classical_barrier_to_nonradiative_capture_eV": 0.03, "emission_peak_if_radiative_eV": null, "emission_width_at_300_K_eV": null}}, "structure": {"cell": {"a": 5.613, "b": 5.664, "c": 9.802, "alpha": 74.53, "beta": 73.71, "gamma": 60.72}, "sites": [["Sr", "1a", 0, 0, 0], ["Sr", "1a", 0.2345, 0.2729, 0.2445], ["Sr", "1a", 0.4874, 0.5349, 0.4836], ["Sr", "1a", 0.7432, 0.7678, 0.7451], ["W", "1a", 0.1028, 0.1576, 0.6115], ["W", "1a", 0.386, 0.3946, 0.8575], ["W", "1a", 0.6352, 0.6164, 0.1075], ["W", "1a", 0.8409, 0.9211, 0.3731], ["O", "1a", 0.2469, 0.7507, 0.2658], ["O", "1a", 0.2693, 0.1867, 0.7797], ["O", "1a", 0.4949, 0.0039, 0.036], ["O", "1a", 0.773, 0.7159, 0.2675], ["N", "1a", 0.0091, 0.5044, 0.5214], ["N", "1a", 0.2609, 0.7146, 0.7431], ["N", "1a", 0.4762, 0.5272, 0.0013], ["N", "1a", 0.5114, 1.0057, 0.5053], ["N", "1a", 0.7396, 0.2472, 0.2466], ["N", "1a", 0.7596, 0.2258, 0.7665], ["N", "1a", 0.9836, 0.507, 1.0007], ["N", "1a", 0.9972, 0.029, 0.4967]], "relaxed_in": "r²SCAN", "starting_structure": "a calculated one from the Open Quantum Materials Database"}, "ground_state": {"method": "r²SCAN", "program": "our DFT code", "energy_above_hull_meV_per_atom": 0, "magnetic_order": "none"}, "notes_on_the_results": {"notes": ["Charges from +1 to −1 were calculated, in a supercell of 60 atoms whose images lie 9.7 Å apart. There, at one mean-value k-point, away from Γ, VASP relaxed ten defect structures with PBEsol, and then, with r²SCAN, the best at each charge that the defect held. A relaxation stops, often at its first step in the second functional, once it is predicted to gain under 4 meV more in the first or 8 meV in the second, and that gain is counted. One that runs out of steps may have up to 50 meV left. The size correction (after Kumagai and Oba) uses a static permittivity of 26 to 74 by axis. Of three sites it is on the one that is lowest at a charge of −1, by 0.13 and 0.18 eV in PBEsol. Its other charges were started only there, and on another site its levels may differ. Of the eight sites that N has, only three were calculated.", "Aligned by the mean electrostatic potential, HSE06's valence-band top lies 0.45 eV below r²SCAN's, and its conduction-band bottom 0.13 eV above r²SCAN's, whose gap is 0.82 eV with the supercell's settings. These values leave out spin–orbit coupling, which narrows the ground state's gap by 0.02 eV. Unless it is said below, a deep level stays put while those edges move, so its depth changes by that edge's shift.", "At a charge of −1, it has 2 W at 1.88 to 1.98 Å, where N had 2 W at 1.84 to 2.03 Å. At a charge of 0, with one unpaired electron and 59% of the atoms' spin on one C, one N and one W, it has 2 W at 1.91 to 2.06 Å, where N had 2 W at 1.84 to 2.03 Å. At a charge of +1, with two unpaired electrons and 30% of the atoms' spin on one C, it has 2 W at 1.99 to 2.05 Å, where N had 2 W at 1.84 to 2.03 Å.", "By these energies the crystal can't form from N₂ and O₂ at 1000 K and 1 bar (−1.03 eV for N and −1.10 eV for O), so the growth that needs the least of those gases is taken, whether or not it is the best.", "Where a closed shell's last filled and first empty orbitals lay close in energy and were at least partly localised, our DFT code relaxed it in r²SCAN both without spin and as a triplet. For the charge of +1, where they lay 0.30 eV apart, the triplet was then relaxed in VASP too, and there it lies 0.28 eV lower than the closed shell, and so takes its place. No state with opposed spins and no net moment was sought.", "At a charge of 0 the defect can capture an electron from the conduction-band bottom, which frees 0.71 eV. The atoms then move, by 1.6 amu^½ Å in mass-weighted distance, and give 0.47 eV to phonons, so the emission peaks at 0.24 eV. Of that relaxation, 0.18 eV is the correction for the cell's size, mostly for the ions' polarisation beyond it. The motion and its forces are only those within the cell. By the forces that set off that motion, the phonons' mean energy is 57 meV, and so the Huang–Rhys factor is 8.3. That makes the band 0.39 eV wide at half its height in the cold, and 0.43 eV at 300 K. The two states' parabolas cross 0.03 eV up, which is the classical barrier to capture without light. Any error in HSE06's gap passes into these energies. Stiff modes rule the phonons' mean energy, so the Huang–Rhys factor is a lower bound. By these energies so much of what the capture frees goes to phonons that it would hardly give light, so its peak and width are only for information. In our tests in GaN, this method's emission peaks were 0.15 to 0.9 eV too low.", "The level (+1/0) lies inside r²SCAN's own valence band, and would leave the gap if it moved with that edge to HSE06's. Each charge's spin was chosen at a k-point that splits degenerate levels, and in PBEsol unless another came close there or a triplet was run as above, so a higher one may be the true one. Only the nearest neighbours are listed, so longer bonds may be left out.", "With two or more holes, this defect may have a lower structure than the search found, since the atoms around it can then bond or move in more ways than were tried. So the values that this is likeliest to change aren't given, and the others are for the structures that were found.", "The remaining notes are on the crystal's structure and ground state.", "At its size, the gap in r²SCAN is typically 20 to 40% too narrow, by our tests, and can be under half the real one."]}, "run_times": {"this_property": ["Our DFT code, r²SCAN single point (20 atoms, 32 k-points): 16 s on 4 vCPUs (AMD EPYC).", "Our DFT code, HSE06 single point with band energies (20 atoms, 75 k-points, bands at 1 k-point): 3.2 min on 32 vCPUs (AMD EPYC).", "Our DFT code, r²SCAN single point with band energies (20 atoms, 75 k-points, bands at 4 k-points): 12 s on 16 vCPUs (AMD EPYC).", "Our DFT code, r²SCAN DFPT Γ-point phonons, permittivity and Born charges with their ground state (20 atoms, 108 k-points, further k-points of its own for the field's response): 4.7 min on 16 vCPUs (AMD EPYC).", "pydefect, finite-size charge corrections, 15 runs: 2 to 3 s each on 4 vCPUs, summing to 33 s.", "Our DFT code, r²SCAN relaxation of a supercell's atoms, to compare its spins, 2 runs (60 atoms, 1 k-point): 41 s (2 steps) and 5.5 min (spin-polarised, 10 steps) on 4 vCPUs (Intel Xeon).", "Its runs, timed or not, include those on the perfect crystal, and any on an element, but not those behind its hull of competing phases."]}}